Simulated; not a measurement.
{"formula": "Ni15In4Si", "space_group": "P4/mmm", "property": "relaxed structure and formation energy", "method": {"name": "r²SCAN", "program": "dft", "known_error": "On magnetic metals in our tests, it missed measured formation enthalpies by 0.08 eV per atom and volumes by 2% on average. Its competing phases and elements may have used any of our builds. Put on one zero, their energies agreed within 0.13 meV per atom in nine of ten, but about one magnetic run in fifty ended in another state."}, "notes": ["The hull is built from a list of measured and predicted phases of these elements, in the same method. Most of those were relaxed by a learned potential and then loosely by DFT, which in a few left the potential's cell as it was.", "In our tests the cohesive energies of 22 transition metals missed by 0.4 eV per atom on average, and a compound carries its elements' errors in proportion.", "The states at the Fermi level are averaged over about 0.1 eV.", "A label such as Ni1 counts that element's sites, in the structure's order.", "Our list of phases has no other structure of this formula, so none was compared."], "caution": "Some of these results are doubtful; see the notes after them.", "values": {"formation_energy_eV_per_atom": -0.114, "energy_above_hull_meV_per_atom": 62, "cohesive_energy_eV_per_atom": 4.32, "band_gap_eV": 0.0, "states_at_fermi_level_per_eV_per_atom": 0.73, "unenhanced_sommerfeld_coefficient_mJ_per_K2_per_mol_of_atoms": 1.72, "density_g_per_cm3": 9.31, "volume_Å3_per_atom": 12.2, "magnetic_order": "ferromagnetic", "kind_of_order_is_decided_in_this_method": false, "net_moment_μB_per_formula_unit": 3.84, "dimensions_of_bonding": 3, "is_polar": false, "nearest_neighbours_Å": {"Ni–Ni": 2.41, "Ni–Si": 2.41, "Ni–In": 2.59}, "neighbours": {"Ni1": "8 Ni at 2.41 Å and 4 Si at 2.59 Å [cuboctahedron]", "Ni2 and Ni6": "8 Ni at 2.59 to 2.63 Å and 4 In at 2.62 Å [cuboctahedron]", "Ni3 and Ni4": "4 In at 2.59 Å and 8 Ni at 2.61 to 2.64 Å [cuboctahedron]", "Ni5": "8 Ni (2 at 2.41, 4 at 2.59 and 2 at 2.64 Å), 2 Si at 2.41 Å and 2 In at 2.65 Å [cuboctahedron]", "In1 and In2": "12 Ni at 2.59 to 2.65 Å [cuboctahedron]", "Si": "12 Ni (8 at 2.41 and 4 at 2.59 Å) [cuboctahedron]"}, "shortest_distances_of_other_pairs_Å": {"In–Si": 3.47, "In–In": 3.67, "Si–Si": 3.67}, "lowest_mixture_of_other_formulas": [{"formula": "NiIn", "space_group": "P6/mmm", "share_of_atoms": 0.4, "formation_energy_eV_per_atom": -0.222, "structure_is_from": "the Materials Project"}, {"formula": "Ni", "share_of_atoms": 0.4}, {"formula": "Ni3Si", "space_group": "Pm-3m", "share_of_atoms": 0.2, "formation_energy_eV_per_atom": -0.437, "structure_is_from": "the Materials Project"}], "energy_above_that_mixture_meV_per_atom": 62}, "structure": {"cell": {"a": 3.666, "c": 18.147}, "sites": [["Ni", "1a", 0, 0, 0], ["Ni", "2e", 0, 0.5, 0.5], ["Ni", "2g", 0, 0, 0.1904], ["Ni", "2g", 0, 0, 0.3969], ["Ni", "4i", 0, 0.5, 0.0858], ["Ni", "4i", 0, 0.5, 0.2942], ["In", "2h", 0.5, 0.5, 0.1912], ["In", "2h", 0.5, 0.5, 0.3969], ["Si", "1c", 0.5, 0.5, 0]], "relaxed_in": "r²SCAN", "before_relaxation": {"source": "a guess, made by putting other elements into a known structure and scaling its cell", "space_group": "P4/mmm", "cell": {"a": 3.669, "c": 18.376}, "sites": [["Ni", "1a", 0, 0, 0], ["Ni", "2e", 0, 0.5, 0.5], ["Ni", "2g", 0, 0, 0.1966], ["Ni", "2g", 0, 0, 0.3991], ["Ni", "4i", 0, 0.5, 0.095], ["Ni", "4i", 0, 0.5, 0.2983], ["In", "2h", 0.5, 0.5, 0.1979], ["In", "2h", 0.5, 0.5, 0.3991], ["Si", "1c", 0.5, 0.5, 0]]}}, "notes_on_the_results": {"notes": ["DFT reaches this structure both by itself and after a learned potential has taken the relaxation's first steps. No distortion of lower symmetry was looked for, except any that an order of spins or orbitals brings, so the crystal may be unstable against one.", "The formation energy is relative to ferromagnetic fcc Ni, tetragonal In and diamond Si.", "The magnetic order is undecided, since the lowest states are too close to rank with confidence. DFT often gives a metal weak moments that the real one lacks, so this one's may not be real."]}, "run_times": {"relaxation_and_ground_state": ["The learned potential PET-OMat, first guess at the structure, which DFT may not use (20 atoms): 9 s on 4 vCPUs (AMD EPYC).", "r²SCAN single point, 35 runs (20 atoms): from 32 s (36 k-points, spin-polarised) to 2.5 min (128 k-points, spin-polarised, light settings) on 4 vCPUs (Intel Xeon), summing to 44 min.", "r²SCAN single point, 51 runs (spin-polarised): from 10 s to 3.6 min (both of those: 20 atoms, 128 k-points, light settings) on 16 vCPUs, summing to 39 min.", "r²SCAN relaxation, 2 runs (20 atoms, spin-polarised): 22 s (64 k-points, 5 steps) and 27 s (144 k-points, 4 steps) on 16 vCPUs (Intel Xeon).", "r²SCAN single point, with its SCF unconverged (20 atoms, 128 k-points, spin-polarised, light settings): 17 min on 4 vCPUs (Intel Xeon).", "r²SCAN single point (20 atoms, 128 k-points, spin-polarised, light settings): 1.8 min on 16 vCPUs (AMD EPYC).", "r²SCAN single point with band energies (20 atoms, 900 k-points, bands at 124 k-points, spin-polarised): 2.0 min on 16 vCPUs (Intel Xeon).", "Together these used 16 vCPU-hours."]}}